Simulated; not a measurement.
{"formula": "CrMnCo2", "space_group": "I4/mmm", "property": "optical response and colour of a metal", "method": {"name": "r²SCAN", "program": "dft", "known_error": "In our tests on 21 metals, its reflectance near 633 nm missed the measured one by 4 percentage points in the median, but by 19 to 28 in copper, TiN and AuAl₂, and in an earlier test by 38 in VN."}, "notes": ["The spectrum is that of independent particles, without local fields or spin–orbit coupling. The free electrons' damping isn't calculated, but taken as 0.1 eV. The transitions between bands are smeared by 0.1 eV, and their lifetimes, which would smooth peaks and dips, are left out.", "A reflectance is a flat surface's at normal incidence, and the colour is that of its mirror reflection in daylight. They and ε are means over polarisations. The film is free-standing and has that mean ε, and the sunlight is AM1.5G. The sphere is far smaller than the wavelength, and a value for a range is a mean over photon energy.", "These are the figures of the magnetic order that is given, and can change much with that order. The plasma energy and colour can be far off if the moments are false. Its magnetic order, with its orbitals, has less symmetry than the structure, and so adds to any difference between polarisations. Domains, or warmth, would average that part out.", "The lowest plasmon is taken as the first energy at which ε₁ rises through zero with an ε₂ under 2, or under 5 if that zero is sharp. The strongest peak of energy loss can lie far higher. Over 8 eV ε₁ often grazes zero, so the plasmon can be many eV wide, and another zero could have counted. Its energy hasn't been tested against measurement.", "The remaining notes are on the crystal's structure and ground state.", "r²SCAN puts the magnetic metals Cr, Fe and Co too low in energy beside many of their compounds, so one that has been made can seem unstable, most of all where that element is among its competing phases.", "r²SCAN can give a metal moments that are too large, or that the real one lacks, and can choose the wrong order."], "caution": "The crystal's structure or ground state is in some doubt; see the notes after the results.", "values": {"unscreened_plasma_energy_of_free_electrons_eV": 3.07, "least_unscreened_plasma_energy_over_polarisations_eV": 1.5, "polarisation_of_plasmon_and_onset": "across c", "lowest_plasmon_eV": 12.36, "interband_onset_eV": null, "reflectance_percent": {"450 nm": 62, "550 nm": 59, "633 nm": 59, "650 nm": 59}, "permittivity_at_633_nm": {"ε1": 7.5, "ε2": 34}, "interband_ε2": {"0.5 eV": 32, "0.75 eV": 34, "1 eV": 47, "1.25 eV": 36, "1.5 eV": 29, "2 eV": 34, "3 eV": 20, "5 eV": 7.2}, "colour_CIELAB": {"L*": 82, "a*": 0, "b*": -2, "C*": 2}, "sunlight_absorbed_by_an_opaque_piece_percent": 40, "daylight_through_a_10_nm_film_percent": 13, "width_of_hyperbolic_range_eV": 0.0, "absorption_of_a_small_sphere_in_water_um2_per_um3": {"400 to 700 nm": 9.2, "700 to 1350 nm": 3.4}, "mean_interband_ε2_from_800_to_2500_nm": 35}, "structure": {"cell": {"a": 3.524, "c": 7.743}, "sites": [["Cr", "2a", 0, 0, 0], ["Mn", "2b", 0, 0, 0.5], ["Co", "4d", 0, 0.5, 0.25]], "relaxed_in": "r²SCAN", "starting_structure": "a calculated one from the Alexandria database"}, "ground_state": {"method": "r²SCAN", "program": "dft", "energy_above_hull_meV_per_atom": 152, "magnetic_order": "antiferromagnetic"}, "notes_on_the_results": {"notes": ["The free electrons' plasma energy is 3.07 eV (3.6 across c and 1.5 along c). The plasmon is given for light polarised across c, where the crystal conducts best. That polarisation's ε₁ first rises through zero at 0.59 eV, but with an ε₂ of 32 that is too damped to count as a plasmon. The lowest zero that is sharp, or has little loss, is the plasmon at 12.36 eV.", "Up to 8 eV, the mean ε₂ of the transitions between bands has a local peak of 48 at 1.0 eV. For light polarised across c, the ε₂ of the transitions between bands is already over 1 at 0.3 eV, the lowest energy that is looked at, so no onset is given. A clear window, in which it stays under 1 just above the plasmon, is looked for only where the plasmon lies under 5 eV.", "At 633 nm, depending on the polarisation, it reflects 58% across c and 61% along c, a contrast of 2 points by the unrounded values.", "The absorption of a small sphere of it in water has no strong, clear peak between 0.5 and 5 eV, but rises to 71 μm² per μm³ by 5 eV. The sphere's plasmon needs ε₁ near −3.5 and a small ε₂.", "From 0.3 eV, the lowest energy that is looked at, to 0.59 eV, ε₁ is negative for one polarisation and positive for another. But to count as hyperbolic it has to be larger in size than ε₂ in both, and no such range is 0.05 eV wide. Within that stretch it comes nearest at 0.33 eV, where ε is −73 + 103i across c and 25 + 35i along c.", "The remaining notes are on the crystal's structure and ground state.", "Another structure of this formula, one from Alexandria in space group P4/mmm, lies 11 meV per atom below the crystal.", "In its magnetic order, a distortion shifts atoms by up to 0.08 Å, which is averaged out in the structure that is given."]}, "run_times": {"this_property": ["r²SCAN single point with independent-particle optics (8 atoms, 968 k-points, 484-point k-mesh for the optics, 137 bands, k·p interpolation between the k-points, spin-polarised): 6.0 min on 4 vCPUs (Intel Xeon)."]}}